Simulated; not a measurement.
{"formula": "RbKLi2S2", "space_group": "P4mm", "property": "spin–orbit splittings at the band edges", "method": {"name": "r²SCAN with spin–orbit coupling", "program": "dft", "known_error": "In our tests on 11 semiconductors with no atom heavier than tellurium, r²SCAN's split-off energies were typically 5% under the measured ones (in Carrier and Wei, arXiv:cond-mat/0403409), while its gaps are usually too narrow, and its spin splittings have had only one test against measurement (Sakano et al., arXiv:1205.3005)."}, "notes": ["The bands, and so the gap, were made self-consistent with spin–orbit coupling, with no atom moved.", "The remaining notes are on the crystal's structure and ground state.", "The gap in r²SCAN is typically 20 to 30% too narrow, by our tests."], "values": {"r²SCAN_gap_without_the_coupling_eV": 3.49, "r²SCAN_gap_with_the_coupling_eV": 3.46, "valence_top_at": "Z", "conduction_bottom_at": "Γ", "valence_spin_splitting_meV": 0, "valence_spin_splitting_coefficient_α_eV_Å": "under 0.05", "conduction_spin_splitting_meV": 0, "conduction_spin_splitting_coefficient_α_eV_Å": "under 0.05"}, "structure": {"cell": {"a": 4.358, "c": 7.16}, "sites": [["Rb", "1a", 0, 0, 0], ["K", "1b", 0.5, 0.5, 0.3233], ["Li", "2c", 0.5, 0, 0.6526], ["S", "1a", 0, 0, 0.4696], ["S", "1b", 0.5, 0.5, 0.8299]], "relaxed_in": "r²SCAN", "starting_structure": "a calculated one from the Open Quantum Materials Database"}, "ground_state": {"method": "r²SCAN", "program": "dft", "energy_above_hull_meV_per_atom": 5, "magnetic_order": "none"}, "notes_on_the_results": {"notes": ["Without the coupling, neither edge is a threefold level that lies clear of the other bands, so no split-off energy is given.", "Spins at the valence edge: the band's two branches lie within 1 meV of each other. Near Z they have no splitting that is linear in k, or one with a coefficient under 0.05 eV Å.", "Spins at the conduction edge: the band's two branches lie within 1 meV of each other. Near Γ they have no splitting that is linear in k, or one with a coefficient under 0.05 eV Å. The fit gives about 0.015, which is too small to be resolved here."]}, "run_times": {"this_property": ["r²SCAN+SOC single point with band energies (6 atoms, 64 k-points, with a search for the band edges over many further k-points): 6 s on 16 vCPUs (AMD EPYC)."]}}